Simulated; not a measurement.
{"formula": "SrMgAu", "space_group": "P4/nmm", "property": "orbital make-up of the electronic states", "method": {"name": "r²SCAN, with Löwdin's projections of the states", "program": "our DFT code", "known_error": "In our tests on 61 crystals, our DFT code and VASP agreed within 0.05 eV on a centre and 1 point on a share nine times in ten, but another choice of orbitals often changes a share by 10 to 60% of itself, and typically moves a centre by 0.1 eV, or by 0.3 for an early metal's d and 0.7 for a metal's p."}, "notes": ["Our DFT code projects the states on free atoms' orbitals, made orthogonal by Löwdin's method, and our own script averages over energy, so counts and shares are approximate.", "A shell's centre is the mean energy of the middle 80% of its filled states, over all its element's atoms, and its marks are the means around their 10% and 90% points. Its count includes its share of the bonds, so a formally empty shell has one too.", "Energies are from the Fermi level, and states are counted down to −12 eV. A shell may have gaps between its marks, so its centre is a mean and needn't be a level. Weight in a distant band can pull a mark far out, and the centre too.", "Densities of states are of both spins, and are converged to about 5%, except beside narrow peaks and in dips. Those at the Fermi level are averaged over about 0.1 eV, so beside a steep edge they take in its tail.", "The empty d shell of Sr is projected on for the shares, and not for the counts.", "The d shell of Sr is wide enough to take in part of the neighbours' states, so its weight at the Fermi level can be too high.", "These states are calculated without spin–orbit coupling, which would split Au 5d."], "caution": "Some of these results are doubtful; see the notes after them.", "structure": {"origin_choice": 2, "cell": {"a": 4.519, "c": 7.871}, "sites": [["Sr", "2c", 0.25, 0.25, 0.348], ["Mg", "2a", 0.75, 0.25, 0], ["Au", "2c", 0.25, 0.25, 0.7867]], "relaxed_in": "r²SCAN", "starting_structure": "a calculated one from the Alexandria database"}, "values": {"filled_shells": {"Au 5d": {"electrons_per_atom": 9.9, "centre_eV": -4.86, "lower_mark_eV": -5.2, "upper_mark_eV": -4.6}}, "states_at_the_fermi_level_per_eV_per_atom": 0.65, "mean_states_per_eV_per_atom_in_ranges_from_the_fermi_level": {"−1.5 to 0 eV": 0.36, "−0.3 to 0 eV": 0.56, "0 to 0.3 eV": 0.67, "0 to 1.5 eV": 0.63}, "shares_at_the_fermi_level_percent": {"Sr 4d": 45, "Au 5d": 2, "the rest": 53}, "states_at_the_fermi_level_per_eV_per_atom_of_its_element": {"Sr 4d": 0.88, "Au 5d": 0.047}}, "ground_state": {"method": "r²SCAN", "program": "our DFT code", "energy_above_hull_meV_per_atom": 0, "magnetic_order": "none"}, "notes_on_the_results": {"notes": ["Within 1.5 eV of the Fermi level the density of states, per eV and atom and averaged over about 0.1 eV, is highest (0.84) at +1.45 eV. Within 1.5 eV of the Fermi level it is lowest (0.20) at −0.95 eV.", "The rest of the states lies in shells that aren't named, such as most elements' outer s, or in no orbital, as between the atoms. At the Fermi level it is so large that the named shells are a poor description. Most metals' empty p shells aren't projected on, so their neighbours' counts and shares take in part of that weight."]}, "run_times": {"this_property": ["Our DFT code, r²SCAN single point with density of states, 2 runs (6 atoms, 320 k-points, 2,025-point k-mesh for the density of states): 27 to 35 s each on 4 vCPUs (AMD EPYC).", "Of these, the runs added for the analysis of the shells (methods run: r²SCAN) used 2.3 vCPU-minutes.", "Of these, the runs added for the analysis of the Fermi level (methods run: r²SCAN) used 1.8 vCPU-minutes.", "A calculation may also rest on runs that weren't added for it."]}}